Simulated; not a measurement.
{"formula": "AgCl", "space_group": "Fm-3m", "property": "the electronic and static permittivities, Born charges and optical vibrations at Γ", "method": {"name": "the dielectric response, starting from the crystal as relaxed in r²SCAN0", "program": "our DFT code", "run_in": "r²SCAN0", "as_run": ["Our DFT code calculated the response to a field and the vibrations at Γ by perturbation theory in r²SCAN0, for the relaxed crystal."], "by_quantity": ["birefringence: r²SCAN0, of the electrons alone, at long wavelengths; in size", "refractive index: r²SCAN0, of the electrons alone, at long wavelengths"], "in_general": "Perturbation theory gives the electronic permittivity and, except in most magnets, the Born charges. Where it can't take the ground state's functional, another stands in. Harmonic vibrations give the ions' part. Against measurements, r²SCAN's electronic permittivity was typically 5% off (HSE06's 2%), at worst 31% high or 66% low, and the top frequency 3%. Across 120 crystals, r²SCAN's static permittivity was typically 4% off below 20, and 21% above. Our DFT code gives the electrons' response and force constants. A repeat uses VASP. Our own scripts take slopes where runs give only forces or Berry phases, impose symmetry and sum rules, find the modes, and apply Gonze and Lee's formulas."}, "notes": ["Our DFT code calculated the response to a field and the vibrations at Γ by perturbation theory in r²SCAN0, for the relaxed crystal."], "structure": {"cell": {"a": 5.561}, "sites": [["Ag", "4a", 0, 0, 0], ["Cl", "4b", 0.5, 0.5, 0.5]], "relaxed_in": "r²SCAN0", "starting_structure": "a measured one from the Crystallography Open Database"}, "values": {"electronic_permittivity": 3.91, "static_permittivity": 10.8, "refractive_index": 1.979, "birefringence": 0, "lowest_optical_vibration_at_Γ_in_cm⁻¹": 112, "highest_vibration_at_Γ_without_the_longitudinal_shift_in_cm⁻¹": 112, "highest_vibration_at_Γ_with_the_longitudinal_shift_in_cm⁻¹": 185}, "notes_on_the_results": {"notes": ["Electronic permittivity ε∞, with the ions held: 3.91. Well below the gap and above the vibrations, the mean gives a refractive index of 1.979.", "Born charges in e, as means over directions: Ag +1.41, Cl −1.41.", "Static permittivity, with the ions free and the cell held: 10.8. The ions' part comes from the vibration at 112 cm⁻¹, whose kinetic energy is 75% Cl and 25% Ag.", "Optical vibrations at Γ, without the longitudinal shift, in cm⁻¹: 112* (×3). Those marked * are infrared-active. With the field that a long polar wave brings, the highest frequency in any direction is 185 cm⁻¹."]}, "run_times": {"this_calculation": ["Our DFT code, r²SCAN0 DFPT Γ-point phonons with their ground state (2 atoms, 6×6×6 k-mesh): 73 s on 16 vCPUs (Intel Xeon).", "Our DFT code, r²SCAN0 single point (2 atoms, 4×4×4 k-mesh): 3 s on 16 vCPUs (Intel Xeon).", "Our DFT code, r²SCAN0 DFPT permittivity and Born charges with their ground state, 2 runs (2 atoms): 6 s (4×4×4 k-mesh) and 16 s (6×6×6 k-mesh) on 16 vCPUs (Intel Xeon).", "Together these used 26 vCPU-minutes."]}}